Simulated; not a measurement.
{"formula": "Cr4GaAl", "space_group": "Cmmm", "property": "band gap", "method": {"name": "HSE06, without phonons or spin–orbit coupling", "program": "dft", "known_error": "In our tests HSE06 closed several narrow gaps, of up to 0.3 eV, and an optical one of 0.75 eV. A zero can also be false where the real crystal has a lower symmetry."}, "notes": ["The remaining notes are on the crystal's structure and ground state.", "r²SCAN puts the magnetic metals Cr, Fe and Co too low in energy beside many of their compounds, so one that has been made can seem unstable, most of all where that element is among its competing phases.", "r²SCAN can give a metal moments that are too large, or that the real one lacks, and can choose the wrong order."], "structure": {"cell": {"a": 4.27, "b": 8.842, "c": 4.27}, "sites": [["Cr", "4i", 0, 0.3265, 0], ["Cr", "4j", 0, 0.1741, 0.5], ["Ga", "2a", 0, 0, 0], ["Al", "2c", 0.5, 0, 0.5]], "relaxed_in": "r²SCAN", "starting_structure": "a calculated one from the Alexandria database"}, "values": {"band_gap_eV": 0.0}, "ground_state": {"method": "r²SCAN", "program": "dft", "energy_above_hull_meV_per_atom": 23, "band_gap_eV": 0.0, "magnetic_order": "antiferromagnetic"}, "notes_on_the_results": {"notes": ["The valence and conduction bands overlap, by at least 0.08 eV.", "The remaining notes are on the crystal's structure and ground state.", "Another structure of this formula, one from OQMD in space group P4/mmm, lies 6 meV per atom below the crystal."]}, "run_times": {"this_property": ["HSE06 single point with band energies (12 atoms, 147 k-points, bands at 13 k-points, spin-polarised): 65 s on 16 vCPUs (AMD EPYC).", "HSE06 single point (12 atoms, 147 k-points, spin-polarised): 45 s on 16 vCPUs (AMD EPYC).", "Together these used 29 vCPU-minutes."]}}